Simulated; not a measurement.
{"formula": "RbGdCdS3", "space_group": "Cmcm", "property": "Bader charges", "method": {"name": "r²SCAN+rVV10, with Bader's analysis of the density", "program": "our DFT code", "known_error": "In our tests on over 100 crystals, our DFT code's and VASP's mean charges of an element differed by 0.01 e in the median, and by about 0.3 e at most, in perchlorates, where our DFT code's match a calculation with all the electrons."}, "notes": ["A Bader charge is not an oxidation state: in a salt it's usually smaller, and in an alloy it also counts how the atoms share the space.", "Our own script averages the atoms' charges, and gives any maximum of the density on a bond between two like atoms of a non-metal or metalloid to those atoms.", "The remaining notes are on the crystal's structure and ground state.", "The gap in r²SCAN+rVV10 is typically 20 to 30% too narrow, by our tests.", "r²SCAN+rVV10 can choose the wrong magnetic order, or give one to a crystal that really has none."], "structure": {"cell": {"a": 4.136, "b": 14.574, "c": 10.766}, "sites": [["Rb", "4c", 0, 0.2598, 0.25], ["Gd", "4a", 0, 0, 0], ["Cd", "4c", 0, 0.5428, 0.25], ["S", "4c", 0, 0.9386, 0.25], ["S", "8f", 0, 0.3757, 0.5485]], "relaxed_in": "r²SCAN+rVV10", "starting_structure": "a calculated one from the Alexandria database"}, "values": {"mean_charges_e": {"Rb": 0.84, "Gd": 1.93, "Cd": 0.76, "S": -1.18}, "mean_basin_volumes_Å3": {"Rb": 28.2, "Gd": 16.7, "Cd": 18.6, "S": 32.9}}, "ground_state": {"method": "r²SCAN+rVV10", "program": "our DFT code", "energy_above_hull_meV_per_atom": 40, "magnetic_order": "antiferromagnetic"}, "run_times": {"this_property": ["Our DFT code, r²SCAN+rVV10 single point with Bader charges (24 atoms, 72 k-points, spin-polarised): 83 s on 16 vCPUs (Intel Xeon)."]}}